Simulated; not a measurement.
{"formula": "CoIrGaAl", "space_group": "P4mm", "property": "Bader charges", "method": {"name": "r²SCAN, with Bader's analysis of the density", "program": "our DFT code", "known_error": "In our tests on over 100 crystals, our DFT code's and VASP's mean charges of an element differed by 0.01 e in the median, and by about 0.3 e at most, in perchlorates, where our DFT code's match a calculation with all the electrons."}, "notes": ["A Bader charge is not an oxidation state: in a salt it's usually smaller, and in an alloy it also counts how the atoms share the space.", "Our own script averages the atoms' charges, and gives any maximum of the density on a bond between two like atoms of a non-metal or metalloid to those atoms.", "Electrons between the atoms, as in an electride, count as an atom's unless the density has a maximum there.", "The values leave out spin–orbit coupling.", "The remaining notes are on the crystal's structure and ground state.", "r²SCAN puts the magnetic metals Cr, Fe and Co too low in energy beside many of their compounds, so one that has been made can seem unstable, most of all where that element is among its competing phases.", "r²SCAN can give a metal moments that are too large, or that the real one lacks, and can choose the wrong order."], "caution": "The crystal's structure or ground state is in some doubt; see the notes after the results.", "structure": {"cell": {"a": 2.945, "c": 5.806}, "sites": [["Co", "1a", 0, 0, 0], ["Ir", "1a", 0, 0, 0.4984], ["Ga", "1b", 0.5, 0.5, 0.7722], ["Al", "1b", 0.5, 0.5, 0.2374]], "relaxed_in": "r²SCAN", "starting_structure": "a calculated one from the Alexandria database"}, "values": {"mean_charges_e": {"Co": -0.95, "Ir": -1.72, "Ga": 0.51, "Al": 2.16}, "mean_basin_volumes_Å3": {"Co": 14.4, "Ir": 20.6, "Ga": 10.8, "Al": 4.6}}, "ground_state": {"method": "r²SCAN", "program": "our DFT code", "energy_above_hull_meV_per_atom": 51, "magnetic_order": "ferromagnetic", "kind_of_order_is_decided_in_this_method": false}, "notes_on_the_results": {"notes": ["The remaining notes are on the crystal's structure and ground state.", "The magnetic order is undecided, since the lowest states are too close to rank with confidence."]}, "run_times": {"this_property": ["Our DFT code, r²SCAN single point with Bader charges (4 atoms, 4,096 k-points, spin-polarised): 2.0 min on 4 vCPUs (AMD EPYC)."]}}